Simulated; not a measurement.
{"formula": "Sc5Al3", "space_group": "P4/mmm", "property": "magnetic moments under pressure", "method": {"name": "r²SCAN, from cells of slightly less and more volume with the shape and atoms relaxed, at 0 K", "program": "dft", "known_error": "In our tests of r²SCAN on three strongly magnetic metals, the net moment's fall with pressure was within 12% of the measured one in two of them, but three times too small in YFe₂, and in 29 crystals whose d ln m/d ln V was 1 or more, another meta-GGA found no magnetic order in half, and typically differed by a factor of two in the rest."}, "caution": "The crystal's structure or ground state is in some doubt; see the notes after the results.", "structure": {"cell": {"a": 3.128, "c": 16.965}, "sites": [["Sc", "1a", 0, 0, 0], ["Sc", "2g", 0, 0, 0.2347], ["Sc", "2h", 0.5, 0.5, 0.3825], ["Al", "1b", 0, 0, 0.5], ["Al", "2h", 0.5, 0.5, 0.1178]], "relaxed_in": "r²SCAN", "starting_structure": "a calculated one from the Alexandria database"}, "values": {"log_moment_slope_with_log_volume": 3.92, "hydrostatic_bulk_modulus_GPa": 72.7}, "ground_state": {"method": "r²SCAN", "program": "dft", "energy_above_hull_meV_per_atom": 48, "magnetic_order": "antiferromagnetic", "kind_of_order_is_decided_in_this_method": false}, "notes_on_the_results": {"notes": ["With 2% less and more volume (steps of 0.02 in ln V), and the shape and atoms relaxed, in the same magnetic order, the pressure changes by +1.51 and −1.40 GPa, which is a bulk modulus of 72.7 GPa. Each 1% of volume changes a by 0.37% and c by 0.26%.", "The integral of the spin density's size, which is 0.11 μB per atom, changes by −9.22% when squeezed and by +6.48% when stretched, so d ln m/d ln V is 3.92.", "The remaining notes are on the crystal's structure and ground state.", "Started from a learned potential's guess instead, DFT relaxes the crystal into another form, with space group P4/mmm and 20.73 Å³ per atom, which is 10 meV per atom lower, and which the energy above the hull doesn't count.", "The magnetic order is undecided, since the lowest states are too close to rank with confidence. DFT often gives a metal weak moments that the real one lacks, so this one's may not be real."]}, "run_times": {"this_property": ["r²SCAN relaxation in a fixed cell, 7 runs (16 atoms, 242 k-points, spin-polarised): from 16 s (1 step) to 49 s (3 steps) on 16 vCPUs (Intel Xeon), summing to 4.3 min."]}}